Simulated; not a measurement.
{"material": "amorphous Al₆₄Zr₂₇Si₉ oxide", "family": "amorphous high-κ oxides", "design": {"base": "Al", "second": "Si", "second_percent": 9, "third": "Zr", "third_percent": 27, "fourth": null, "fourth_percent": 0, "nitrogen": 0}, "nominal_atomic_percent": {"Al": 23.88, "O": 62.69, "Si": 3.36, "Zr": 10.07}, "method": "One cell of this glass, which learned potentials quenched from the melt and DFT then relaxed. One cell's values scatter about the glass's. Springs kept the hot anions from pairing. So fast a quench leaves more disorder than a real glass has, and the composition may really crystallise or unmix. VASP then calculated the cells in r²SCAN+rVV10 at one k-point, without spin. A cell counts as relaxed if no force is over 0.15 eV/Å. A learned potential proposes how the ions follow a strain or a field, and directions in which it slides are pinned. That can leave one cell's modulus a fifth too high. The moduli are Voigt's averages, an upper bound. Neighbours are counted within 1.32 times the cation's usual distance to its three nearest anions, and their means are over the cations. The mean bond length averages each kind of bond's median. The formation energy is from the elements' crystals and molecules, whose runs had their own cutoff and k-meshes, with no correction. The electrons' responses are plain r²SCAN's. The spectrum is of independent electrons on a finer mesh, with the empty bands raised by HSE06's shift. Tauc's line is fitted where α is 30,000 to 200,000 per cm, and no gap is given where it ends well below the cells' lowest transitions. The index is at 633 nm, from ε∞ in a finite field, with that spectrum's dispersion.", "check_against_measurements": {"summary": "Against measurements on dense films and bulk glasses of oxides and oxynitrides, this method's mean error, and its root-mean-square error in a change, were: density 1% low and 5% (45 cases); Young's modulus 18% low and 21% (29 cases); index 1% high and 3% (34 cases); dielectric constant κ 3% low and 37% (76 cases); Tauc gap 13% low and 23% (31 cases, and 1 with no value). Over amorphous materials of all sorts, they were 1% high and 2% for 50 bond lengths, and 1% high and 13% for 53 coordination numbers. No formation energy or thermal conductivity was compared.", "properties": {"density": {"bar": "met", "least_change_taken_as_resolved": "12%"}, "Young's modulus": {"bar": "missed, with an error in a change of 21% (23% among films), against a bar of 11% and 64% for predicting no change", "least_change_taken_as_resolved": "26%"}, "refractive index": {"bar": "missed, with an error in a change of 4.1% among films, against a bar of 3.5% and 19% for predicting no change", "least_change_taken_as_resolved": "7%"}, "dielectric constant κ": {"bar": "missed, with an error in a change of 37% (45% among films), against a bar of 15% and 90% for predicting no change", "least_change_taken_as_resolved": "57%"}, "Tauc gap": {"bar": "missed, with an error in a change of 23%, against a bar of 9% and 39% for predicting no change", "least_change_taken_as_resolved": "26%"}, "mean bond length": {"bar": "missed, with an error in a change of 2.7% among films, against a bar of 2% and 22% for predicting no change", "least_change_taken_as_resolved": "4%"}, "mean coordination number": {"bar": "missed, with an error in a change of 13% (15% among films), against a bar of 10% and 69% for predicting no change", "least_change_taken_as_resolved": "17%"}}}, "atoms_in_the_cell": {"Al": 24, "O": 64, "Si": 3, "Zr": 11}, "density_g_per_cm3": 4.114, "youngs_modulus_gpa": 166.455, "mean_coordination": 5.395, "mean_bond_length_angstrom": 1.943, "formation_energy_ev_per_atom": -3.334, "bulk_modulus_gpa": 142.5, "shear_modulus_gpa": 63.76, "failures": [], "structure_from_the_learned_potential": {"cubic_cell_side_angstrom": 10.385, "positions_angstrom": {"Al": [[1.155, 9.872, 9.654], [10.238, 6.386, 0.77], [3.626, 4.182, 7.774], [8.845, 3.533, 1.715], [3.875, 6.114, 3.286], [9.2, 9.248, 8.229], [1.987, 8.266, 1.432], [9.037, 2.607, 4.462], [6.429, 0.162, 1.217], [4.114, 7.195, 7.041], [5.052, 8.491, 2.425], [7.054, 7.092, 0.997], [6.467, 7.304, 5.079], [4.425, 3.492, 4.743], [0.974, 0.488, 2.085], [4.308, 8.784, 9.964], [1.837, 5.382, 5.534], [6.121, 0.599, 8.234], [5.197, 6.124, 9.668], [0.267, 1.166, 7.112], [1.979, 1.995, 4.687], [2.738, 4.944, 0.699], [0.904, 4.309, 2.665], [9.645, 4.097, 7.118]], "O": [[8.207, 0.368, 0.994], [7.059, 6.192, 9.738], [4.155, 2.39, 0.872], [3.381, 8.704, 6.507], [8.215, 4.985, 7.783], [7.117, 5.6, 4.861], [2.561, 5.132, 2.522], [9.783, 2.561, 0.369], [0.596, 8.346, 8.606], [8.153, 1.031, 4.622], [1.65, 6.463, 0.268], [0.544, 5.276, 6.91], [1.873, 1.771, 2.943], [1.623, 0.615, 8.188], [5.061, 4.634, 3.497], [6.236, 1.114, 10.071], [7.453, 3.303, 0.495], [6.887, 8.805, 1.952], [4.576, 9.711, 3.786], [2.593, 8.915, 10.256], [3.423, 7.614, 2.317], [9.888, 0.217, 9.251], [4.656, 9.984, 8.71], [2.936, 6.643, 4.746], [0.586, 7.369, 2.273], [0.406, 9.377, 0.894], [4.501, 5.024, 0.504], [7.155, 9.022, 5.073], [1.715, 0.968, 0.453], [6.138, 2.782, 5.166], [1.529, 3.681, 1.015], [10.116, 2.643, 8.094], [10.076, 3.008, 3.086], [10.012, 10.305, 3.182], [5.242, 4.606, 8.584], [2.459, 3.752, 5.002], [9.866, 5.874, 9.416], [0.337, 1.983, 5.514], [5.734, 6.951, 6.604], [3.484, 2.4, 7.815], [2.364, 0.36, 5.44], [9.793, 10.037, 6.714], [5.967, 1.148, 2.598], [2.855, 5.864, 7.102], [4.624, 4.322, 6.267], [9.837, 5.032, 1.736], [5.351, 7.237, 3.693], [8.471, 7.668, 8.0], [8.583, 3.503, 5.893], [5.416, 0.598, 6.562], [6.761, 2.457, 8.181], [8.795, 7.467, 0.693], [0.485, 5.591, 4.22], [2.381, 4.432, 9.169], [7.726, 3.594, 3.2], [7.687, 10.263, 8.369], [4.05, 7.236, 8.834], [7.008, 5.808, 2.128], [8.962, 7.766, 3.701], [2.241, 9.72, 2.606], [5.382, 7.553, 0.475], [4.011, 1.876, 4.208], [4.723, 9.829, 1.131], [0.731, 8.246, 4.819]], "Si": [[6.753, 4.901, 3.417], [0.09, 7.125, 3.815], [8.375, 6.279, 8.755]], "Zr": [[6.608, 4.032, 6.697], [6.078, 0.765, 4.63], [1.214, 2.6, 9.817], [5.606, 3.183, 10.173], [2.803, 8.81, 4.542], [9.094, 9.598, 4.912], [8.352, 1.568, 9.647], [1.386, 6.49, 8.554], [3.453, 0.427, 7.207], [3.79, 1.047, 2.29], [9.029, 9.109, 1.837]]}}, "structure_relaxed_by_dft": {"cubic_cell_side_angstrom": 10.366, "positions_angstrom": {"Al": [[1.16, 9.861, 9.642], [10.217, 6.371, 0.774], [3.628, 4.182, 7.752], [8.831, 3.52, 1.704], [3.868, 6.096, 3.281], [9.192, 9.24, 8.221], [1.974, 8.247, 1.435], [9.014, 2.596, 4.447], [6.413, 0.174, 1.216], [4.116, 7.182, 7.031], [5.04, 8.469, 2.419], [7.045, 7.082, 0.994], [6.462, 7.296, 5.064], [4.416, 3.472, 4.74], [0.958, 0.49, 2.079], [4.294, 8.767, 9.95], [1.836, 5.368, 5.529], [6.11, 0.599, 8.221], [5.191, 6.118, 9.651], [0.277, 1.171, 7.102], [1.978, 1.986, 4.68], [2.734, 4.928, 0.703], [0.905, 4.28, 2.659], [9.633, 4.092, 7.094]], "O": [[8.189, 0.375, 0.997], [7.051, 6.195, 9.712], [4.123, 2.388, 0.845], [3.369, 8.681, 6.503], [8.208, 4.981, 7.759], [7.099, 5.583, 4.853], [2.555, 5.113, 2.525], [9.775, 2.55, 0.374], [0.605, 8.341, 8.586], [8.136, 1.024, 4.608], [1.644, 6.449, 0.276], [0.547, 5.277, 6.897], [1.865, 1.768, 2.938], [1.635, 0.635, 8.185], [5.048, 4.615, 3.484], [6.216, 1.118, 10.055], [7.444, 3.305, 0.49], [6.872, 8.791, 1.953], [4.562, 9.682, 3.779], [2.584, 8.893, 10.242], [3.418, 7.59, 2.302], [9.885, 0.233, 9.233], [4.653, 9.958, 8.697], [2.921, 6.632, 4.737], [0.575, 7.356, 2.279], [0.4, 9.36, 0.894], [4.494, 5.016, 0.5], [7.13, 9.012, 5.056], [1.728, 0.963, 0.463], [6.122, 2.771, 5.157], [1.524, 3.672, 1.012], [10.113, 2.652, 8.074], [10.053, 2.987, 3.074], [9.993, 10.285, 3.181], [5.242, 4.62, 8.559], [2.456, 3.736, 5.004], [9.851, 5.873, 9.4], [0.334, 1.98, 5.501], [5.741, 6.952, 6.6], [3.506, 2.4, 7.795], [2.344, 0.351, 5.437], [9.778, 10.032, 6.708], [5.941, 1.161, 2.589], [2.856, 5.855, 7.089], [4.619, 4.334, 6.244], [9.819, 5.02, 1.742], [5.34, 7.215, 3.687], [8.472, 7.66, 7.958], [8.565, 3.493, 5.875], [5.41, 0.591, 6.554], [6.742, 2.456, 8.167], [8.781, 7.456, 0.69], [0.477, 5.563, 4.22], [2.381, 4.425, 9.147], [7.711, 3.573, 3.191], [7.675, 10.238, 8.372], [4.033, 7.222, 8.822], [6.996, 5.789, 2.114], [8.921, 7.734, 3.707], [2.225, 9.694, 2.609], [5.376, 7.546, 0.472], [3.99, 1.857, 4.208], [4.712, 9.811, 1.126], [0.715, 8.224, 4.82]], "Si": [[6.737, 4.881, 3.404], [0.072, 7.095, 3.818], [8.366, 6.276, 8.727]], "Zr": [[6.599, 4.04, 6.675], [6.057, 0.756, 4.615], [1.232, 2.592, 9.785], [5.593, 3.181, 10.144], [2.788, 8.792, 4.538], [9.074, 9.581, 4.912], [8.337, 1.575, 9.629], [1.397, 6.478, 8.543], [3.45, 0.418, 7.194], [3.764, 1.051, 2.266], [9.001, 9.094, 1.846]]}}, "run_times": ["melt and quench on the learned potential PET-MAD-S 1.6 (with VASP's single points, to correct its pressure), 6 runs (99 to 102 atoms): 3,055 to 7,072 s each on 4 vCPUs (AMD EPYC, Intel Xeon).", "r²SCAN+rVV10 relaxation in VASP, 6 runs (99 to 102 atoms): 198 to 632 s each on 16 vCPUs (AMD EPYC, Intel Xeon).", "r²SCAN response to a field in VASP, 4 runs (99 to 102 atoms): 612 to 1,615 s each on 16 vCPUs (AMD EPYC, Intel Xeon).", "r²SCAN+rVV10 force constants in VASP, 4 runs (99 to 102 atoms): 602 to 703 s each on 16 vCPUs (AMD EPYC).", "r²SCAN+rVV10 elastic constants in VASP, 6 runs (99 to 102 atoms): 716 to 1,384 s each on 16 vCPUs (AMD EPYC).", "HSE06 levels in VASP, 4 runs (99 to 102 atoms): 139 to 316 s each on 16 vCPUs (AMD EPYC).", "r²SCAN optical spectrum in VASP, 4 runs (99 to 102 atoms): 495 to 837 s each on 16 vCPUs (AMD EPYC)."]}